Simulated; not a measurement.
{"formula": "C8H13N3O5", "space_group": "P2_1", "property": "band gap under pressure", "method": {"name": "r²SCAN+rVV10, from cells of slightly less and more volume with the shape and atoms relaxed, at 0 K", "program": "dft", "known_error": "In our tests of r²SCAN on nine mostly stiff crystals without moments, the gap's dE/d ln V was on average 1.0 eV from the measured one and its dE/dP 7 meV per GPa, though a soft crystal's error per GPa can be many times that."}, "notes": ["The remaining notes are on the crystal's structure and ground state.", "In a crystal of molecules, the gap in r²SCAN+rVV10 was typically 35 to 45% narrower than by G₀W₀ in our tests."], "caution": "Some of these results are doubtful; see the notes after them.", "structure": {"cell": {"a": 9.516, "b": 5.409, "c": 9.891, "beta": 107.26}, "sites": [["C", "2a", 0.075, 0, 0.1663], ["C", "2a", 0.1789, 0.42, 0.4769], ["C", "2a", 0.2299, 0.1028, 0.0101], ["C", "2a", 0.262, 0.3274, 0.624], ["C", "2a", 0.2807, 0.5762, 0.419], ["C", "2a", 0.2806, 0.7697, 0.1939], ["C", "2a", 0.3266, 0.5471, 0.7183], ["C", "2a", 0.4248, 0.6887, 0.6494], ["H", "2a", -0.0067, 0.7735, 0.2965], ["H", "2a", 0.0853, 0.531, 0.484], ["H", "2a", 0.1377, 0.2637, 0.4065], ["H", "2a", 0.1331, 0.095, 0.9182], ["H", "2a", 0.1941, 0.0138, 0.6928], ["H", "2a", 0.1615, 0.6535, 0.796], ["H", "2a", 0.2577, 0.2948, 0.0402], ["H", "2a", 0.3215, 0.0122, -0.0146], ["H", "2a", 0.3537, 0.2093, 0.6188], ["H", "2a", 0.3691, 0.4625, 0.4013], ["H", "2a", 0.3927, 0.4816, 0.8225], ["H", "2a", 0.4703, 0.8523, 0.7114], ["H", "2a", 0.515, 0.5685, 0.6415], ["O", "2a", 0.0267, 0.6439, 0.8862], ["O", "2a", 0.1667, 0.1903, 0.6824], ["O", "2a", 0.2144, 0.7121, 0.7306], ["O", "2a", 0.344, 0.7756, 0.5114], ["O", "2a", 0.395, 0.6885, 0.18], ["N", "2a", 0.0869, 0.8417, 0.2756], ["N", "2a", 0.2002, 0.9687, 0.125], ["N", "2a", 0.2041, 0.6789, 0.2829]], "relaxed_in": "r²SCAN+rVV10", "starting_structure": "a measured one from the Crystallography Open Database"}, "values": {"gap_slope_with_pressure_meV_per_GPa": null, "gap_slope_with_log_volume_eV": null, "least_direct_gap_slope_with_log_volume_eV": null, "hydrostatic_bulk_modulus_GPa": null}, "ground_state": {"method": "r²SCAN+rVV10", "program": "dft", "energy_above_hull_meV_per_atom": 217, "band_gap_eV": 5.06, "magnetic_order": "none"}, "notes_on_the_results": {"notes": ["Under pressure the structure rearranges, with atoms moving by up to 0.13 Å, so the numbers that follow may be far off, and don't count as results. With 2% less and more volume (steps of 0.02 in ln V), and the shape and atoms relaxed, the pressure changes by +0.19 and −0.21 GPa, which is a bulk modulus of 10.1 GPa. Each 1% of volume changes a by 0.71%, b by 0.01% and c by 0.46%, and the angles too. The r²SCAN+rVV10 gap changes by −5 meV when squeezed and by +3 meV when stretched, so dE/d ln V is 0.20 eV and dE/dP is −19.6 meV per GPa. The least direct gap changes by −7 meV when squeezed and by +8 meV when stretched, so its dE/d ln V is 0.38 eV and its dE/dP is −37.5 meV per GPa.", "The remaining notes are on the crystal's structure and ground state.", "Its volume ends 6% smaller than in the measured structure from which it began. The calculation leaves out thermal and zero-point expansion."]}, "run_times": {"this_property": ["r²SCAN+rVV10 relaxation in a fixed cell, 9 runs (58 atoms, 80 k-points): from 40 s (1 step) to 2.9 min (10 steps) on 16 vCPUs (Intel Xeon), summing to 17 min.", "r²SCAN+rVV10 single point with band energies, 3 runs (58 atoms, 24 k-points, bands at 36 k-points): 24 to 31 s each on 16 vCPUs (Intel Xeon), summing to 81 s.", "Together these used 4.8 vCPU-hours."]}}